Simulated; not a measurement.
{"formula": "TbRhIn", "space_group": "P-62m", "property": "Bader charges", "method": {"name": "r²SCAN, with Bader's analysis of the density", "program": "our DFT code", "known_error": "In our tests on ten compounds of lanthanides with 4f in the core, our DFT code's charge on the lanthanide was 0.03 to 0.08 e higher than VASP's, and no other element's differed by more."}, "notes": ["Sites are numbered by element in the order of the structure's list, and are given only where an element's atoms differ by 0.05 e or more.", "A Bader charge is not an oxidation state: in a salt it's usually smaller, and in an alloy it also counts how the atoms share the space.", "Our own script averages the atoms' charges, and gives any maximum of the density on a bond between two like atoms of a non-metal or metalloid to those atoms.", "Electrons between the atoms, as in an electride, count as an atom's unless the density has a maximum there.", "The remaining notes are on the crystal's structure and ground state.", "A real form can lie above another if it is made at high pressure or temperature. DFT can also misrank two forms, as r²SCAN puts rutile above anatase, and hcp Co above bcc.", "Tb is calculated as trivalent, with its 4f electrons held in the core, so their moment and levels are left out. Its PAW file is pslibrary's, regenerated with an added f projector that was set by agreement with VASP."], "caution": "The crystal's structure or ground state is in some doubt; see the notes after the results.", "structure": {"cell": {"a": 7.483, "c": 3.921}, "sites": [["Tb", "3f", 0.4074, 0, 0], ["Rh", "1a", 0, 0, 0], ["Rh", "2d", "1/3", "2/3", 0.5], ["In", "3g", 0.7447, 0, 0.5]], "relaxed_in": "r²SCAN", "starting_structure": "a measured one from the Crystallography Open Database"}, "values": {"mean_charges_e": {"Tb": 1.52, "Rh": -1.46, "In": -0.06}, "charges_of_unlike_sites_e": {"Rh1": -1.3, "Rh2": -1.54}, "mean_basin_volumes_Å3": {"Tb": 17.3, "Rh": 24.5, "In": 21.6}}, "ground_state": {"method": "r²SCAN", "program": "our DFT code", "energy_above_hull_meV_per_atom": 6, "magnetic_order_without_4f_moments": "none"}, "notes_on_the_results": {"notes": ["The remaining notes are on the crystal's structure and ground state.", "The crystal lies 6 meV per atom above another structure of this formula, one built by analogy with a form of LuRhIn, in space group Pnma."]}, "run_times": {"this_property": ["Our DFT code, r²SCAN single point with Bader charges (9 atoms, 637 k-points): 45 s on 4 vCPUs (AMD EPYC)."]}}